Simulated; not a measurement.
{"formula": "Ca3Cr2Si3O12", "space_group": "Ia-3d", "property": "relaxed structure and ground state", "method": {"name": "RPBE", "program": "dft", "in_general": "The crystal is relaxed with density functional theory in a plane-wave PAW code, using RPBE, a GGA functional, with spin. DFT starts from a learned potential's guess (PET-MAD or PET-OMat) where that lies near the starting structure, and from the starting structure too where the guess goes far. A few collinear magnetic orders are tried wherever a moment survives, and the relaxation keeps the starting symmetry unless such an order lowers it. All this is at 0 K, for perfectly ordered crystals, without zero-point energy, spin–orbit coupling, a Hubbard U or long-range dispersion forces."}, "values": {"volume_Å3_per_atom": 11.46, "density_g_per_cm3": 3.63, "formation_energy_eV_per_atom": -2.576, "band_gap_eV": 2.24, "least_direct_gap_eV": 2.24, "magnetic_order": "antiferromagnetic", "net_spin_moment_μB_per_formula_unit": 0.0, "largest_atomic_spin_moment_μB": 2.45}, "structure": {"cell": {"a": 12.24}, "sites": [["Ca", "24c", 0.125, 0, 0.25], ["Cr", "16a", 0, 0, 0], ["Si", "24d", 0.375, 0, 0.25], ["O", "96h", 0.0389, 0.0463, 0.6547]], "relaxed_in": "RPBE", "starting_structure": "a measured one from the Crystallography Open Database", "before_relaxation": {"space_group": "Ia-3d", "cell": {"a": 11.997}, "sites": [["Ca", "24c", 0.125, 0, 0.25], ["Cr", "16a", 0, 0, 0], ["Si", "24d", 0.375, 0, 0.25], ["O", "96h", 0.0392, 0.0477, 0.6543]]}}, "measured": ["Measured at an unlisted temperature: a = 11.997 Å (Andrut and Wildner, Physics and Chemistry of Minerals, 2002; COD 9007149). The relaxed volume is 6.2% larger. In the measured cell, the relaxed fractional coordinates put every atom within 0.02 Å of its measured place."], "notes_on_the_results": {"notes": ["Relaxed Ca₃Cr₂Si₃O₁₂: space group Ia-3d, 80 atoms in the primitive cell, 11.46 Å³ per atom, 3.63 g/cm³", "Neighbours: Ca has 8 O (4 at 2.39 and 4 at 2.56 Å). Cr has 6 O at 2.03 Å [CrO₆ octahedron]. Si has 4 O at 1.67 Å [SiO₄ tetrahedron, angles 102 to 113°]. O has 1 Si at 1.67 Å, 1 Cr at 2.03 Å (Si–O–Cr 135°) and 2 Ca at 2.39 and 2.56 Å. The shortest Ca–Si distance is 3.06 Å, Ca–Cr 3.42 Å, Cr–Si 3.42 Å, Ca–Ca 3.75 Å and Si–Si 3.75 Å.", "Formation energy: −2.576 eV per atom, from fcc Ca (space group Fm-3m), antiferromagnetic bcc Cr (space group Im-3m), Si (space group Fd-3m) and O₂ molecules.", "Magnetism: antiferromagnetic, with no net moment. Spins are opposed in all of the Cr–Cr pairs at 5.30 Å and in none at 6.12 Å. The spins form alternating (100) layers, 3.1 Å apart. The moments within atomic spheres, whose radii are about 0.4 of each atom's shortest bond and so grow with it, are Cr ±2.45 μB.", "This is the lowest state found from 16 collinear starts. On the structure relaxed from parallel spins, rougher runs with fewer k-points give the states these energies in meV per Cr, by the share of Cr–Cr pairs that are opposed: this order (all at 5.30 Å), −2.0; 3/4 at 5.30 Å, −0.6; parallel, 0; half at 5.30 Å, +0.2. With the full k-points, and relaxed only where that promised a gain, this state lies 2.0 meV per Cr below parallel spins. Relaxing this order promised next to no gain, so its structure is the one to which the parallel start relaxed. The list leaves out further states, from +0.4 up.", "Band gap (RPBE): 2.24 eV, direct, at H. The conduction bands are as low at Γ, to within 0.01 eV."]}, "run_times": {"this_calculation": ["The learned potential PET-OMat, first guess at the structure, which DFT may not use (80 atoms): 15 s on 4 vCPUs (Intel Xeon).", "RPBE single point, 16 runs (spin-polarised): from 11 s (80 atoms, 2×2×2 k-mesh, light settings) to 56 s (80 atoms, 4×4×4 k-mesh) on 16 vCPUs (AMD EPYC), summing to 6.4 min.", "RPBE single point, 4 runs (80 atoms, 2×2×2 k-mesh, light settings): from 15 s to 45 s (spin-polarised) on 4 vCPUs (AMD EPYC), summing to 2.1 min.", "RPBE relaxation (80 atoms, 3×3×3 k-mesh, spin-polarised, 6 steps): 30 s on 16 vCPUs (AMD EPYC).", "RPBE single point with band energies, 2 runs (80 atoms, 4×4×4 k-mesh, spin-polarised): 27 s (bands at 4 k-points) and 38 s (bands at 8 k-points) on 16 vCPUs (AMD EPYC).", "Together these used 2.3 vCPU-hours."]}}